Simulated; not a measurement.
{"formula": "Li2PbThTe4", "space_group": "P2/m", "property": "relaxed structure and formation energy", "method": {"name": "r²SCAN+rVV10", "program": "our DFT code"}, "notes": ["A learned potential took the relaxation's first steps, and DFT finished it. No distortion of lower symmetry was looked for, except any that an order of spins or orbitals brings, so the crystal may be unstable against one.", "The values with spin–orbit coupling rest on a further run, with no atom moved. All the others leave it out. In our tests on ThN and ThTe, the coupling raised the formation energy by 0.01 eV per atom in our DFT code, but by 0.06 and 0.03 in VASP.", "The hull is built from a list of measured and predicted phases of these elements, in the same method. Most of those were relaxed by a learned potential and then loosely by DFT, which in a few left the potential's cell as it was.", "In our tests the cohesive energies of Th to Cm missed by up to 1 eV per atom.", "Without spin–orbit coupling, which lowers free atoms of Tl, Pb, Bi and Po, the cohesive energy is too high.", "A label such as Li1 counts that element's sites, in the structure's order.", "The formation energy is relative to bcc Li, fcc Pb, fcc Th and trigonal Te.", "Our list of phases has no other structure of this formula, so none was compared.", "Thorium has no stable isotope, so this crystal is radioactive.", "Without spin–orbit coupling, a narrow gap in r²SCAN+rVV10 of a compound of Sb, Te, Hg or Tl can be too wide as well as too narrow."], "structure": {"cell": {"a": 7.446, "b": 4.478, "c": 7.78, "beta": 109.7}, "sites": [["Li", "1a", 0, 0, 0], ["Li", "1f", 0, 0.5, 0.5], ["Pb", "1e", 0.5, 0.5, 0], ["Th", "1g", 0.5, 0, 0.5], ["Te", "2m", 0.2367, 0, 0.7358], ["Te", "2n", 0.2385, 0.5, 0.2535]], "relaxed_in": "r²SCAN+rVV10", "before_relaxation": {"source": "a calculated one from the Alexandria database", "space_group": "P2/m", "cell": {"a": 7.477, "b": 4.504, "c": 7.835, "beta": 109.72}, "sites": [["Li", "1a", 0, 0, 0], ["Li", "1f", 0, 0.5, 0.5], ["Pb", "1e", 0.5, 0.5, 0], ["Th", "1g", 0.5, 0, 0.5], ["Te", "2m", 0.2356, 0, 0.7337], ["Te", "2n", 0.2389, 0.5, 0.2552]]}}, "values": {"formation_energy_eV_per_atom": -1.074, "energy_above_hull_meV_per_atom": 24, "cohesive_energy_eV_per_atom": 3.91, "band_gap_eV": 1.05, "gap_is_direct": false, "least_direct_gap_eV": 1.35, "density_g_per_cm3": 6.55, "volume_Å3_per_atom": 30.53, "magnetic_order": "none", "formation_energy_with_spin_orbit_eV_per_atom": -1.047, "band_gap_with_spin_orbit_eV": 1.01, "least_direct_gap_with_spin_orbit_eV": 1.26, "dimensions_of_bonding": 3, "is_polar": false, "nearest_neighbours_Å": {"Li–Te": 3.02, "Th–Te": 3.1, "Pb–Te": 3.2}, "neighbours": {"Li1": "6 Te (4 at 3.11 and 2 at 3.13 Å) [LiTe₆ octahedron, angles 85 to 95°]", "Li2": "6 Te (2 at 3.02 and 4 at 3.05 Å) [LiTe₆ octahedron, angles 86 to 94°]", "Pb": "6 Te (2 at 3.20 and 4 at 3.22 Å) [PbTe₆ octahedron]", "Th": "6 Te (2 at 3.10 and 4 at 3.16 Å) [ThTe₆ octahedron]", "Te1": "3 Li (2 at 3.05 and 1 at 3.13 Å), 1 Th at 3.10 Å and 2 Pb at 3.22 Å", "Te2": "3 Li (1 at 3.02 and 2 at 3.11 Å), 2 Th at 3.16 Å and 1 Pb at 3.20 Å"}, "lowest_mixture_of_other_formulas": [{"formula": "Li2Te", "space_group": "Fm-3m", "share_of_atoms": 0.375, "formation_energy_eV_per_atom": -1.178, "structure_is_from": "the Materials Project"}, {"formula": "ThTe2", "space_group": "Pnma", "share_of_atoms": 0.375, "formation_energy_eV_per_atom": -1.425, "structure_is_by_analogy": true}, {"formula": "PbTe", "space_group": "Fm-3m", "share_of_atoms": 0.25, "formation_energy_eV_per_atom": -0.489, "structure_is_from": "the Materials Project"}], "energy_above_that_mixture_meV_per_atom": 24}, "notes_on_the_results": {"notes": ["Through its 6 Te, Li1 shares edges with 6 Li, 4 Pb and 2 Th, and corners with 6 Th. Through its 6 Te, Li2 shares edges with 6 Li, 2 Pb and 4 Th, and corners with 6 Pb. Through its 6 Te, Pb shares edges with 6 Li, 2 Pb and 4 Th, and corners with 6 Li. Through its 6 Te, Th shares edges with 6 Li, 4 Pb and 2 Th, and corners with 6 Li.", "No moments survive from a start with parallel spins.", "The band gap is indirect, from a point near k = (0, 0.11, 0.5) to Γ. The least direct gap lies at the zone-boundary point k = (0.5, 0, −0.5). Here k is in the reciprocal axes of the conventional cell."], "on_the_method": {"known_error": "On compounds with a large volume per atom in our tests, it missed measured formation enthalpies by 0.06 eV per atom and volumes by 1.7% on average. Its competing phases and elements may have used any of our builds. Put on one zero, their energies agreed within 0.13 meV per atom in nine of ten, but about one magnetic run in fifty ended in another state."}}, "run_times": {"relaxation_and_ground_state": ["The learned potential PET-MAD, first guess at the structure, which DFT may not use (8 atoms): 13 s on 4 vCPUs (AMD EPYC).", "Our DFT code, r²SCAN+rVV10 single point, 2 runs (8 atoms): 11 s (32 k-points) and 23 s (36 k-points, spin-polarised) on 4 vCPUs (Intel Xeon).", "Our DFT code, r²SCAN+rVV10 relaxation, 2 runs (8 atoms, 36 k-points): 22 s (4 steps) and 30 s (6 steps) on 4 vCPUs (Intel Xeon).", "Our DFT code, r²SCAN+rVV10 relaxation (8 atoms, 168 k-points, 6 steps): 15 s on 16 vCPUs (Intel Xeon).", "Our DFT code, r²SCAN+rVV10 single point with band energies (8 atoms, 36 k-points, bands at 95 k-points): 15 s on 16 vCPUs (Intel Xeon).", "Our DFT code, r²SCAN+rVV10 single point with band energies (8 atoms, 36 k-points, bands at 48 k-points): 26 s on 4 vCPUs (Intel Xeon).", "Our DFT code, r²SCAN+rVV10+SOC single point with band energies (8 atoms, 32 k-points, bands at 13 k-points): 11 s on 16 vCPUs (Intel Xeon).", "Together these used 19 vCPU-minutes."]}}